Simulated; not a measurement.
{"formula": "Ba6Au2TlI3", "space_group": "C2/m", "property": "relaxed structure and formation energy", "method": {"name": "r²SCAN+rVV10", "program": "our DFT code"}, "notes": ["A learned potential took the relaxation's first steps, and DFT finished it. No distortion of lower symmetry was looked for, except any that an order of spins or orbitals brings, so the crystal may be unstable against one.", "The values with spin–orbit coupling rest on a further run, with no atom moved. All the others leave it out. In our tests on six compounds, our DFT code and VASP differed by 0.01 eV per atom on average in the coupling's effect on the formation energy.", "The hull is built from a list of measured and predicted phases of these elements, in the same method. Most of those were relaxed by a learned potential and then loosely by DFT, which in a few left the potential's cell as it was.", "In our tests the cohesive energies of 22 transition metals missed by 0.4 eV per atom on average, and a compound carries its elements' errors in proportion.", "Without spin–orbit coupling, which lowers free atoms of Tl, Pb, Bi and Po, the cohesive energy is too high.", "The states at the Fermi level are averaged over about 0.1 eV.", "A label such as Ba1 counts that element's sites, in the structure's order.", "The formation energy is relative to bcc Ba, fcc Au, hcp Tl and solid I₂.", "Our list of phases has no other structure of this formula, so none was compared."], "values": {"formation_energy_eV_per_atom": -1.141, "energy_above_hull_meV_per_atom": 30, "cohesive_energy_eV_per_atom": 3.45, "band_gap_eV": 0.0, "states_at_fermi_level_per_eV_per_atom": 0.45, "unenhanced_sommerfeld_coefficient_mJ_per_K2_per_mol_of_atoms": 1.05, "density_g_per_cm3": 5.94, "volume_Å3_per_atom": 42.03, "magnetic_order": "none", "formation_energy_with_spin_orbit_eV_per_atom": -1.152, "band_gap_with_spin_orbit_eV": 0.0, "states_at_fermi_level_with_spin_orbit_per_eV_per_atom": 0.47, "dimensions_of_bonding": 3, "is_polar": false, "nearest_neighbours_Å": {"Ba–Au": 3.23, "Ba–Tl": 3.4, "Ba–I": 3.58}, "neighbours": {"Ba1": "2 Au at 3.30 Å, 1 Tl at 3.40 Å and 3 I (1 at 3.61 and 2 at 3.70 Å)", "Ba2": "3 Au (1 at 3.23 and 2 at 3.27 Å) and 3 I (2 at 3.77 and 1 at 3.80 Å)", "Ba3": "1 Au at 3.31 Å, 2 Tl at 3.43 Å and 3 I (2 at 3.58 and 1 at 3.64 Å)", "Au": "6 Ba at 3.23 to 3.31 Å [octahedron, angles 86 to 94°]", "Tl": "6 Ba (2 at 3.40 and 4 at 3.43 Å) [octahedron, angles 86 to 94°]", "I1": "6 Ba (4 at 3.58 and 2 at 3.80 Å) [IBa₆ octahedron, angles 77 to 103°]", "I2": "6 Ba at 3.61 to 3.77 Å [IBa₆ octahedron, angles 77 to 102°]"}, "lowest_mixture_of_other_formulas": [{"formula": "Ba2AuI", "space_group": "R-3m", "share_of_atoms": 0.667, "formation_energy_eV_per_atom": -1.208, "structure_is_from": "OQMD"}, {"formula": "TlBa5I4", "space_group": "I4/m", "share_of_atoms": 0.208, "formation_energy_eV_per_atom": -1.427, "structure_is_from": "Alexandria"}, {"formula": "BaTl", "space_group": "Cmcm", "share_of_atoms": 0.125, "formation_energy_eV_per_atom": -0.551, "structure_is_by_analogy": true}], "energy_above_that_mixture_meV_per_atom": 30}, "structure": {"cell": {"a": 22.261, "b": 4.67, "c": 10.419, "beta": 111.36}, "sites": [["Ba", "4i", 0.1635, 0, 0.1021], ["Ba", "4i", 0.1782, 0, 0.5554], ["Ba", "4i", 0.4922, 0, 0.7535], ["Au", "4i", 0.334, 0, 0.6724], ["Tl", "2a", 0, 0, 0], ["I", "2c", 0, 0, 0.5], ["I", "4i", 0.3347, 0, 0.1722]], "relaxed_in": "r²SCAN+rVV10", "before_relaxation": {"source": "a calculated one from the Alexandria database", "space_group": "C2/m", "cell": {"a": 22.684, "b": 4.762, "c": 10.602, "beta": 111.17}, "sites": [["Ba", "4i", 0.163, 0, 0.1038], ["Ba", "4i", 0.1789, 0, 0.5538], ["Ba", "4i", 0.4927, 0, 0.7541], ["Au", "4i", 0.3347, 0, 0.673], ["Tl", "2a", 0, 0, 0], ["I", "2c", 0, 0, 0.5], ["I", "4i", 0.3341, 0, 0.1699]]}}, "notes_on_the_results": {"notes": ["Through its 3 I, each Ba shares edges with 3 Ba, and corners with 9 Ba (Ba–I–Ba 77 to 180°). That count leaves out Au and Tl.", "No moments survive from a start with parallel spins. The first, coarse run had moments, which died in the relaxation."], "on_the_method": {"known_error": "On compounds with a large volume per atom in our tests, it missed measured formation enthalpies by 0.06 eV per atom and volumes by 1.7% on average. Its competing phases and elements may have used any of our builds. Put on one zero, their energies agreed within 0.13 meV per atom in nine of ten, but about one magnetic run in fifty ended in another state."}}, "run_times": {"relaxation_and_ground_state": ["The learned potential PET-MAD, first guess at the structure, which DFT may not use (12 atoms): 9 s on 4 vCPUs (AMD EPYC).", "Our DFT code, r²SCAN+rVV10 single point (12 atoms, 20 k-points, spin-polarised): 62 s on 4 vCPUs (Intel Xeon).", "Our DFT code, r²SCAN+rVV10 single point, 2 runs (12 atoms, 80 k-points, light settings): 13 s and 22 s (spin-polarised) on 16 vCPUs (Intel Xeon).", "Our DFT code, r²SCAN+rVV10 relaxation, 3 runs (12 atoms): from 73 s (192 k-points, 4 steps) to 95 s (80 k-points, spin-polarised, 6 steps) on 16 vCPUs (Intel Xeon), summing to 4.2 min.", "Our DFT code, r²SCAN+rVV10 single point with band energies (12 atoms, 96 k-points, bands at 156 k-points): 40 s on 16 vCPUs (Intel Xeon).", "Our DFT code, r²SCAN+rVV10 single point with density of states (12 atoms, 36 k-points, 288-point k-mesh for the density of states): 25 s on 16 vCPUs (Intel Xeon).", "Our DFT code, r²SCAN+rVV10+SOC single point with density of states (12 atoms, 36 k-points, 288-point k-mesh for the density of states): 66 s on 16 vCPUs (Intel Xeon).", "Together these used 1.9 vCPU-hours."]}}